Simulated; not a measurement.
{"formula": "Na2CrCl4", "space_group": "P2_1/c", "property": "a calculation that gave no result", "of": {"calculation": "magnetocrystalline anisotropy", "settings": {"functional": "r2SCAN", "self-consistent": false}}, "method": {"name": "magnetocrystalline anisotropy, for the crystal as relaxed in r²SCAN+U (U = 1 eV on Cr)", "program": "dft"}, "notes": ["The remaining notes are on the crystal's structure and ground state.", "In our tests on five chlorides and bromides, the gap in r²SCAN with a U was up to 1.5 eV too narrow.", "r²SCAN+U can choose the wrong magnetic order, or give one to a crystal that really has none."], "structure": {"cell": {"a": 3.948, "b": 11.529, "c": 6.939, "beta": 92.33}, "sites": [["Na", "4e", 0.4845, 0.1816, 0.5941], ["Cr", "2a", 0, 0, 0], ["Cl", "4e", 0.0106, 0.6963, 0.6158], ["Cl", "4e", 0.44, 0.0473, 0.2421]], "relaxed_in": "r²SCAN+U (U = 1 eV on Cr)", "starting_structure": "a measured one from the Crystallography Open Database"}, "ground_state": {"method": "r²SCAN+U", "program": "dft", "energy_above_hull_meV_per_atom": 4, "magnetic_order": "antiferromagnetic"}, "notes_on_the_results": {"notes": ["The anisotropy is not settled, since the spins' response to spin–orbit coupling comes out unstable. An unstable response may be the method's fault, or the calculated collinear order may be no minimum."]}, "run_times": {"this_calculation": ["r²SCAN single point with force-theorem magnetic anisotropy, stopped by an error, 3 runs (28 atoms, 18 k-points, spin-polarised): 73 s to 2.0 min each on 16 vCPUs (AMD EPYC), summing to 4.5 min."]}}